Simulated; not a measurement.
{"formula": "FeRh18Zn10B8", "space_group": "P4/mbm", "property": "magnetic ground state among collinear orders", "method": {"name": "r²SCAN", "program": "dft", "known_error": "On metals of V to Ni other than oxides and halides in our tests, it told rightly whether a magnet has a net moment or is an antiferromagnet in 82 of 96, made strong magnets' net moments 14% too large on average, and gave moments to 13 of 22 that have no magnetic order. Its competing phases and elements may have used any of our builds. Put on one zero, their energies agreed within 0.13 meV per atom in nine of ten, but about one magnetic run in fifty ended in another state."}, "notes": ["The moments are spins alone, and a site's is that within a sphere whose radius is about 0.4 of its atom's shortest bond.", "A label such as Rh3 counts that element's sites, in the structure's order.", "Moments that are too large can reverse the polarisation's sign, as they do in iron.", "r²SCAN puts the magnetic metals Cr, Fe and Co too low in energy beside many of their compounds, so one that has been made can seem unstable, most of all where that element is among its competing phases.", "In our tests r²SCAN made most magnetic metals' net moments too large, a few by over half. A weak moment can be several times too large, and even a large one may not be real."], "caution": "Some of these results are doubtful; see the notes after them.", "values": {"magnetic_order": "ferromagnetic", "kind_of_order_is_decided_in_this_method": true, "net_moment_μB_per_formula_unit": 4.68, "magnetisation_T": 0.12, "site_moments_μB": {"Fe": 3.42, "Rh3": 0.27, "Rh5": 0.04}, "spin_polarisation_at_fermi_level_percent": -2, "list_of_orders": [{"order": "parallel spins", "energy_meV_per_magnetic_atom": 0}, {"order": "spins opposed in none of the Fe–Fe pairs at 2.86 Å and half at 12.51 Å", "energy_meV_per_magnetic_atom": 4.3}, {"order": "spins opposed in none of the Fe–Fe pairs at 2.86 Å and all at 12.51 Å", "energy_meV_per_magnetic_atom": 7.8}, {"order": "spins opposed in all of the Fe–Fe pairs at 2.86 Å and half at 12.51 Å", "energy_meV_per_magnetic_atom": 69}]}, "structure": {"cell": {"a": 17.699, "c": 2.858}, "sites": [["Fe", "2a", 0, 0, 0], ["Rh", "4h", 0.0804, 0.5804, 0.5], ["Rh", "8j", 0.0475, 0.3256, 0.5], ["Rh", "8j", 0.0655, 0.8995, 0.5], ["Rh", "8j", 0.09, 0.7427, 0.5], ["Rh", "8j", 0.1587, 0.2114, 0.5], ["Zn", "4g", 0.2126, 0.7126, 0], ["Zn", "4g", 0.3317, 0.8317, 0], ["Zn", "4g", 0.4495, 0.9495, 0], ["Zn", "8i", 0.0317, 0.1874, 0], ["B", "8i", 0.039, 0.665, 0], ["B", "8i", 0.1245, 0.8318, 0]], "relaxed_in": "r²SCAN", "starting_structure": "a calculated one from the Materials Project"}, "ground_state": {"method": "r²SCAN", "program": "dft", "energy_above_hull_meV_per_atom": 20}, "notes_on_the_results": {"notes": ["By their coarse meshes of k-points, the list's energies can be several meV off.", "The polarisation is averaged over about 0.1 eV, and is negative since it favours the minority spin.", "This is the lowest state found from seven collinear starts. The list's distances and energies, per Fe, are from rougher runs with fewer k-points, on the structure relaxed from parallel spins. With the full k-points, and relaxed only where that promised a gain, the best other state lies 5.7 meV per Fe higher. The list leaves out further states, from +73 up."]}}